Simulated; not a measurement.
{"formula": "HgCdO2", "space_group": "R-3m", "property": "point defect", "of": {"defect": "interstitial H"}, "method": {"name": "DD-RSH-CAM supercell at one k-point, with the atoms held where r²SCAN left them after a search in PBEsol, and corrected for its size", "program": "VASP 6.6.1, with our DFT code for the band gap and the permittivities, and pydefect 0.10.1 for the correction", "known_error": "Hydrogen's levels were 0.13 eV from measured ones on average in eight semiconductors."}, "notes": ["Charges from +1 to −1 were calculated, in a supercell of 48 atoms whose images lie 9.6 Å apart. There, at one mean-value k-point, away from Γ, VASP relaxed ten defect structures with PBEsol, and then, with r²SCAN, the best at each charge that the defect held. A relaxation stops, often at its first step in the second functional, once it is predicted to gain under 4 meV more in the first or 8 meV in the second, and that gain is counted. One that runs out of steps may have up to 50 meV left. The size correction (after Kumagai and Oba) uses a static permittivity of 7.4 to 10.5 by axis.", "Only its likeliest places were calculated, so a lower one may have been missed. Only the nearest neighbours are listed, so longer bonds may be left out.", "The remaining notes are on the crystal's structure and ground state.", "The gap of an oxide of Zn, Cd, In or tetravalent Sn in r²SCAN is often half the real one."], "caution": "Some of these results are doubtful; see the notes after them.", "values": {"host_band_gap_eV": 2.85, "stable_charges": [1, 0], "transition_levels": [{"charges": "+1/0", "above_valence_band_eV": 2.79, "below_conduction_band_eV": 0.07, "kind": "shallow donor"}]}, "structure": {"cell": {"a": 3.49, "c": 18.682}, "sites": [["Hg", "3a", 0, 0, 0], ["Cd", "3b", 0, 0, 0.5], ["O", "6c", 0, 0, 0.1057]], "relaxed_in": "r²SCAN", "starting_structure": "a calculated one from the Materials Project"}, "ground_state": {"method": "r²SCAN", "program": "our DFT code", "energy_above_hull_meV_per_atom": 0, "magnetic_order": "none"}, "notes_on_the_results": {"notes": ["VASP then ran DD-RSH-CAM on four of the defect's structures and on the perfect cell, with the atoms held. Those are the states that were stable in r²SCAN or might become so, and the hybrid hasn't tested any other charge. The valence-band top is the perfect cell's highest level, moved by r²SCAN's step from its k-point to the true top, and the gap of 2.9 eV is DD-RSH-CAM's by our DFT code. These values leave out spin–orbit coupling, which widens the ground state's gap by 0.04 eV. DD-RSH-CAM's share of exact exchange falls from 100% at short range to 20% at long range, which is the inverse of the crystal's electronic permittivity, and is half way between at 0.4 Å.", "As the Fermi level rises through the gap, the defect's charge goes from +1 to 0. (+1/0) is shallow: no deeper state of its electron was found, and a hydrogen-like model with a calculated band mass of 0.33 free-electron masses binds it by roughly 0.065 eV. No negative state was found to be stable in the gap.", "Counting from the valence-band top, the study from r²SCAN's energies, in HSE06's gap of 1.9 eV, has (+1/0) shallow, about 0.065 eV from the conduction-band bottom by a hydrogen-like model.", "At a charge of +1, it has 1 O at 0.99 Å.", "These further numbers aren't settled. Another state at a charge of 0 isn't counted, since some of the charge is in a band. If it is counted, then by DD-RSH-CAM's own states, at +1, 0 and −1, (+1/0) lies 0.03 eV below the conduction-band bottom. The energy of so spread an electron depends on the cell. At its one k-point, the perfect crystal's lowest empty level lies 0.59 eV above the conduction-band bottom, and the electron gains up to 0.38 eV by exchange with itself.", "A shallow level's depth isn't the hybrid's own, since the model takes its mass and permittivity from the study in r²SCAN. In our tests on nine oxides of Zn, Cd or main-group metals, DD-RSH-CAM's gap was always wider than the measured one, by 0.7 eV on average. So this gap may be too wide, and levels may lie nearer one edge or both than is given."]}, "run_times": {"this_property": ["Our DFT code, r²SCAN DFPT permittivity and Born charges with their ground state (4 atoms, 432 k-points, 1,372-point k-mesh for the density and further k-points of its own for the field's response): 2.4 min on 4 vCPUs (AMD EPYC).", "Our DFT code, RPA@r²SCAN dielectric matrix at one q-point with its ground state (4 atoms, 16 k-points, 590 empty bands, 150 eV screening cutoff): 9 s on 4 vCPUs (Intel Xeon).", "Our DFT code, DD-RSH-CAM single point (4 atoms, 256 k-points): 14 s on 16 vCPUs (AMD EPYC).", "Our DFT code, HSE06 single point (4 atoms, 256 k-points): 15 s on 16 vCPUs (AMD EPYC).", "Our DFT code, r²SCAN single point with band energies (4 atoms, 432 k-points, bands at 4 k-points): 5 s on 4 vCPUs (AMD EPYC).", "Our DFT code, r²SCAN DFPT Γ-point phonons, permittivity and Born charges with their ground state (4 atoms, 432 k-points, 1,372-point k-mesh for the density and further k-points of its own for the field's response): 41 s on 16 vCPUs (AMD EPYC).", "pydefect, finite-size charge corrections, 12 runs: 2 to 3 s each on 4 vCPUs, summing to 26 s.", "Its runs, timed or not, include those on the perfect crystal, and the semilocal search for the defect's structures."]}}